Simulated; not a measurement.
{"material": "amorphous SiO₂/largely crystalline HfO₂ with an oxide layer of 50% Dy and 50% La, at 3.6×10¹⁴ cations/cm²", "family": "thinner and thicker dipole layers between amorphous silica and largely crystalline hafnia", "design": {"dopant": "La", "codopant": "Dy", "share": 50, "cations": 4}, "added_cations_1e14_per_cm2": {"Dy": 1.81, "La": 1.81}, "method": "Learned potentials made this structure. NEP89 quenched the two films, and PET-MAD relaxed them, and then, with every mass set to 25 u, melted the middle of the stack at 5000 K, held it at 3200 K for 4.5 ps, cooled it to 1400 K in 9 ps and then to 100 K, and relaxed it. r²SCAN in our DFT code at 500 eV (PAW, Γ point, dipole correction) then relaxed it for up to 12 steps, towards 0.12 eV/Å. Atoms tagged 0 stayed where the potentials put them, and those tagged 2 moved as one body. The undoped stacks' and crystalline oxides' values were calculated beforehand in our DFT code, with the same PAW files. A threshold shift is the vacuum step of a blank, which is the same stack with a layer of HfO₂, less this stack's. The learned potential is poor for open 4f shells, so it melted Y in place of Dy, and only the DFT relaxation tells the two apart. There Dy is trivalent, with its 4f electrons held in the core, so their levels are left out of the gap. The blank's layer has as many cations as this one. What HSE06 adds to the blank is taken from a blank with eight. No cell was tested for whether bonds still join the silica to the hafnia.", "check_against_measurements": "At this dose the method failed its check. With La, Al and Y, mean shifts from the blank were 0.165 V off, where predicting no shift gives 0.166, though the three came out in the measured order. From the stack with no layer, which wasn't the check's zero, they were 0.05 V off. The measured values were interpolated or scaled from other doses, and the other elements and quantities are unchecked at this one. Measured with Dy alone, in other stacks: about −0.25 V from a 1 nm cap, of which an unknown share reached the interface (Van Elshocht et al., Journal of Vacuum Science and Technology B 27, 209, 2009). Measured with La alone, in other stacks: −55 mV for each 10¹⁴/cm² (Suarez-Segovia et al., IEEE Electron Device Letters), and −0.35 V from a cap of unknown dose (Sato et al., VLSI Symposium 2008).", "limits": "There is no silicon channel, gate metal or fixed charge, and the layer was put at the interface by hand. The potentials have no explicit long-range electrostatics. PET-MAD's energies favour large dipoles more than r²SCAN's do, so it probably exaggerates differences between layers. The slab's free faces can set its gap. The melt's height is fixed by an assumed volume for each oxide, which the added thickness mostly repeats.", "note": "This is one small glass. Its step scatters from glass to glass by 0.6 to 1.2 V, depending on the layer, so only the mean of many is a prediction. A state's shares are as our DFT code divides it among the atoms, and another division would give other shares.", "caution": "Some of these results are doubtful; see the notes after them.", "zero_of_the_shifts": "The blank only adds HfO₂ to HfO₂, which should shift nothing, yet its vacuum step lies 0.21 ± 0.05 V from that of the stack with no layer, for an unknown cause. So the zero of these shifts is unsure by about that much, and those from the blank were mostly more negative than the measured ones.", "threshold_shift_of_all_cells_V": {"mean": -0.312, "standard_error": 0.072, "cells": 128, "mean_from_the_stack_with_no_layer": -0.099}, "r2SCAN": {"vacuum_step_hafnia_less_silica_eV": -0.058, "slab_gap_eV": 4.066, "highest_filled_state_shares": {"O": 0.95, "Si": 0.0, "Hf": 0.05, "La": 0.0, "Dy": 0.0}, "lowest_empty_state_shares": {"O": 0.6, "Si": 0.1, "Hf": 0.17, "La": 0.11, "Dy": 0.02}, "threshold_shift_V": -0.93, "largest_force_left_eV_per_angstrom": 0.061, "dopants": {"Dy": {"effective_coordination_number": 5.64, "oxygen_bond_angstrom": 2.313, "share_of_its_oxygens_on_Si": 0.09, "share_of_its_oxygens_on_Hf": 0.91}, "La": {"effective_coordination_number": 4.54, "oxygen_bond_angstrom": 2.394, "share_of_its_oxygens_on_Si": 0.1, "share_of_its_oxygens_on_Hf": 0.9}}, "Si_O_Si_bridges": 47, "oxygens_on_one_Si": 2, "O_O_bonds": 0}, "structure_from_the_learned_potentials": {"cell_angstrom": [10.5, 10.5, 28.0], "elements": "O O O O O O Si O O O O Si O Si O O O O O O Si Si O O O Si O O Si Si O O Si O O O Si Si O O O Si O Si O Si O O O O O Si Si Si O O Si Si O Si O Si O Si O O O Si O O O Si O O O Hf O O O Hf Hf Hf O O O Hf Hf O O O O O O O O O O O Hf O O Hf O Hf O Hf O O Hf Hf O O Hf O O Hf Hf Hf O O O O O Hf Hf Hf O O O O O O Hf O O O Hf Hf O O Hf Hf O O O O La O O La O O Dy Dy", "tags": "1000110101101101010001000110101111010011010010111001100011011011001000101211222212112122121222211111122121122121211221122221211112122112111222121111111111", "positions_angstrom": [[1.179, 0.182, 12.553], [0.661, 9.747, 8.142], [6.392, 0.08, 5.877], [7.056, 6.276, 7.767], [9.225, 0.967, 11.632], [6.665, 4.489, 9.781], [3.548, 4.322, 8.389], [9.712, 10.194, 14.819], [1.014, 5.761, 5.519], [1.808, 9.142, 10.513], [6.9, 5.203, 12.566], [2.032, 4.522, 5.818], [6.141, 7.911, 12.698], [6.55, 9.498, 9.889], [0.21, 8.219, 6.024], [8.656, 2.122, 9.431], [8.786, 9.761, 6.867], [3.568, 5.395, 9.576], [6.623, 9.384, 8.291], [3.448, 2.837, 9.036], [7.683, 5.137, 8.698], [4.735, 8.161, 11.875], [4.848, 4.446, 7.42], [6.923, 8.059, 5.942], [3.56, 4.6, 5.166], [10.288, 6.065, 9.466], [4.086, 6.688, 11.728], [0.083, 6.417, 7.93], [1.577, 10.239, 9.361], [8.781, 2.547, 7.891], [7.706, 8.671, 10.684], [2.4, 4.704, 11.879], [1.956, 9.232, 12.112], [3.538, 9.14, 12.504], [0.452, 0.403, 5.764], [0.515, 2.84, 11.881], [10.4, 6.648, 6.32], [6.131, 1.59, 6.444], [0.581, 4.71, 9.947], [8.976, 7.716, 12.708], [1.228, 3.154, 5.369], [0.876, 4.366, 11.5], [7.602, 1.926, 7.004], [0.953, 1.858, 6.33], [0.103, 7.191, 10.586], [5.069, 4.354, 5.813], [8.725, 5.852, 9.691], [5.147, 8.896, 10.475], [4.854, 4.072, 11.51], [2.431, 1.623, 6.94], [10.278, 2.245, 7.384], [0.309, 1.267, 11.554], [7.946, 1.575, 10.781], [3.51, 1.493, 8.132], [5.62, 2.829, 5.493], [5.017, 1.381, 7.598], [7.628, 8.581, 12.312], [6.497, 4.193, 11.419], [8.871, 6.285, 5.834], [3.769, 5.199, 11.169], [0.865, 1.009, 10.07], [7.275, 6.494, 6.175], [7.245, 2.744, 11.631], [10.37, 7.05, 12.196], [2.263, 4.556, 7.43], [8.531, 4.134, 7.759], [6.789, 0.54, 10.33], [10.399, 9.663, 6.696], [6.222, 5.468, 5.42], [3.064, 0.186, 8.941], [1.218, 7.89, 12.724], [7.186, 9.444, 6.756], [0.128, 6.716, 14.728], [4.096, 10.253, 22.822], [10.479, 5.4, 12.453], [9.265, 7.792, 18.686], [9.333, 2.606, 20.82], [7.592, 7.813, 22.776], [7.598, 10.255, 22.824], [5.844, 3.854, 22.404], [6.451, 0.132, 17.987], [7.595, 1.195, 21.299], [7.853, 8.429, 15.385], [7.646, 1.236, 19.189], [4.094, 2.56, 22.771], [9.82, 8.252, 15.702], [4.099, 6.44, 21.298], [9.346, 0.076, 21.01], [4.633, 4.053, 14.899], [4.093, 5.003, 22.83], [10.167, 9.031, 17.485], [2.339, 2.6, 20.819], [0.599, 5.0, 22.834], [9.34, 7.854, 20.818], [5.848, 0.077, 21.007], [6.485, 3.649, 17.898], [7.846, 4.913, 15.347], [5.827, 10.476, 15.964], [2.273, 1.194, 18.092], [7.626, 6.398, 19.154], [8.092, 0.812, 16.789], [5.848, 9.105, 22.396], [5.841, 2.603, 20.816], [1.027, 0.583, 15.074], [7.594, 5.005, 22.834], [9.36, 1.817, 18.118], [6.075, 6.345, 16.951], [0.589, 2.558, 22.774], [9.342, 3.855, 22.408], [5.884, 7.475, 18.569], [5.847, 5.324, 21.014], [4.144, 7.387, 14.667], [7.595, 6.443, 21.304], [4.06, 6.621, 19.163], [1.966, 4.946, 15.205], [2.349, 9.102, 22.397], [0.599, 6.437, 21.301], [7.633, 10.293, 15.016], [9.321, 3.654, 17.398], [2.355, 7.849, 20.812], [7.588, 2.562, 22.777], [4.102, 7.811, 22.77], [9.347, 5.328, 21.022], [2.348, 7.812, 18.678], [4.095, 1.191, 21.296], [2.983, 3.225, 15.451], [2.839, 3.144, 17.436], [7.443, 8.958, 18.486], [0.573, 1.336, 19.199], [0.604, 7.808, 22.768], [2.536, 7.222, 16.826], [2.347, 5.322, 21.011], [9.346, 9.106, 22.402], [2.409, 9.686, 18.032], [0.419, 1.315, 16.787], [0.597, 10.249, 22.827], [7.725, 5.064, 17.323], [2.236, 6.927, 14.929], [4.17, 1.318, 19.014], [2.344, 0.074, 21.008], [0.594, 1.19, 21.301], [2.345, 3.854, 22.404], [2.934, 0.947, 15.952], [5.848, 7.852, 20.812], [7.491, 10.01, 13.037], [4.938, 9.107, 17.985], [4.637, 3.714, 18.906], [1.278, 2.482, 14.459], [0.613, 6.938, 19.173], [10.123, 4.43, 15.064], [1.694, 9.074, 15.095], [9.205, 6.646, 17.045], [5.925, 5.764, 14.536], [3.849, 9.349, 16.063]]}, "structure_after_r2SCAN": {"cell_angstrom": [10.5, 10.5, 28.0], "elements": "O O O O O O Si O O O O Si O Si O O O O O O Si Si O O O Si O O Si Si O O Si O O O Si Si O O O Si O Si O Si O O O O O Si Si Si O O Si Si O Si O Si O Si O O O Si O O O Si O O O Hf O O O Hf Hf Hf O O O Hf Hf O O O O O O O O O O O Hf O O Hf O Hf O Hf O O Hf Hf O O Hf O O Hf Hf Hf O O O O O Hf Hf Hf O O O O O O Hf O O O Hf Hf O O Hf Hf O O O O La O O La O O Dy Dy", "tags": "1000110101101101010001000110101111010011010010111001100011011011001000101211222212112122121222211111122121122121211221122221211112122112111222121111111111", "positions_angstrom": [[1.233, 0.18, 12.518], [0.661, 9.747, 8.142], [6.392, 0.08, 5.877], [7.056, 6.276, 7.767], [9.256, 0.986, 11.631], [6.664, 4.478, 9.761], [3.548, 4.322, 8.389], [9.866, 10.206, 14.806], [1.014, 5.761, 5.519], [1.831, 9.125, 10.486], [6.933, 5.231, 12.516], [2.032, 4.522, 5.818], [6.206, 7.919, 12.674], [6.588, 9.494, 9.894], [0.21, 8.219, 6.024], [8.668, 2.121, 9.426], [8.786, 9.761, 6.867], [3.579, 5.403, 9.565], [6.623, 9.384, 8.291], [3.448, 2.837, 9.036], [7.683, 5.137, 8.698], [4.787, 8.161, 11.882], [4.848, 4.446, 7.42], [6.923, 8.059, 5.942], [3.56, 4.6, 5.166], [10.292, 6.057, 9.474], [4.124, 6.697, 11.713], [0.083, 6.417, 7.93], [1.581, 10.234, 9.358], [8.781, 2.547, 7.891], [7.768, 8.682, 10.668], [2.42, 4.723, 11.858], [2.007, 9.232, 12.083], [3.588, 9.158, 12.476], [0.452, 0.403, 5.764], [0.561, 2.834, 11.871], [10.4, 6.648, 6.32], [6.131, 1.59, 6.444], [0.575, 4.69, 9.939], [9.031, 7.707, 12.704], [1.228, 3.154, 5.369], [0.897, 4.361, 11.494], [7.602, 1.926, 7.004], [0.953, 1.858, 6.33], [0.127, 7.165, 10.6], [5.069, 4.354, 5.813], [8.724, 5.861, 9.683], [5.194, 8.882, 10.471], [4.87, 4.074, 11.489], [2.431, 1.623, 6.94], [10.278, 2.245, 7.384], [0.344, 1.265, 11.544], [7.971, 1.579, 10.785], [3.51, 1.493, 8.132], [5.62, 2.829, 5.493], [5.017, 1.381, 7.598], [7.694, 8.578, 12.3], [6.512, 4.2, 11.402], [8.871, 6.285, 5.834], [3.795, 5.214, 11.162], [0.867, 1.006, 10.05], [7.275, 6.494, 6.175], [7.263, 2.754, 11.62], [10.433, 7.033, 12.226], [2.263, 4.556, 7.43], [8.531, 4.134, 7.759], [6.821, 0.536, 10.335], [10.399, 9.663, 6.696], [6.222, 5.468, 5.42], [3.064, 0.186, 8.941], [1.284, 7.896, 12.682], [7.186, 9.444, 6.756], [0.295, 6.732, 14.652], [4.323, 10.256, 22.801], [10.507, 5.378, 12.455], [9.486, 7.743, 18.654], [9.559, 2.609, 20.799], [7.819, 7.815, 22.755], [7.825, 10.258, 22.803], [6.07, 3.856, 22.383], [6.668, 0.117, 17.99], [7.822, 1.198, 21.278], [8.013, 8.438, 15.4], [7.867, 1.222, 19.177], [4.321, 2.563, 22.75], [9.986, 8.258, 15.674], [4.325, 6.443, 21.277], [9.572, 0.079, 20.989], [4.768, 4.065, 14.834], [4.32, 5.006, 22.809], [10.361, 9.006, 17.459], [2.565, 2.602, 20.798], [0.826, 5.002, 22.813], [9.567, 7.856, 20.798], [6.074, 0.08, 20.986], [6.639, 3.638, 17.868], [7.982, 4.886, 15.329], [5.995, 10.477, 15.974], [2.48, 1.197, 18.08], [7.843, 6.368, 19.119], [8.28, 0.799, 16.787], [6.075, 9.108, 22.375], [6.068, 2.606, 20.795], [1.191, 0.584, 15.068], [7.82, 5.007, 22.813], [9.562, 1.811, 18.112], [6.257, 6.346, 16.931], [0.816, 2.56, 22.754], [9.569, 3.857, 22.388], [6.102, 7.478, 18.558], [6.074, 5.327, 20.993], [4.299, 7.393, 14.614], [7.822, 6.446, 21.283], [4.277, 6.613, 19.141], [2.122, 4.956, 15.282], [2.576, 9.105, 22.376], [0.826, 6.44, 21.28], [7.786, 10.296, 15.014], [9.484, 3.65, 17.377], [2.581, 7.852, 20.791], [7.815, 2.564, 22.756], [4.329, 7.813, 22.749], [9.574, 5.33, 21.001], [2.575, 7.821, 18.675], [4.322, 1.194, 21.276], [3.138, 3.223, 15.426], [3.03, 3.14, 17.411], [7.665, 8.934, 18.48], [0.784, 1.335, 19.18], [0.831, 7.811, 22.747], [2.772, 7.246, 16.814], [2.574, 5.324, 20.99], [9.573, 9.109, 22.381], [2.617, 9.688, 17.992], [0.598, 1.323, 16.772], [0.824, 10.252, 22.806], [7.878, 5.048, 17.308], [2.412, 6.932, 14.942], [4.366, 1.321, 18.994], [2.57, 0.076, 20.987], [0.821, 1.192, 21.28], [2.572, 3.856, 22.383], [3.107, 0.945, 15.93], [6.075, 7.855, 20.791], [7.586, 10.0, 13.033], [5.142, 9.097, 17.986], [4.795, 3.734, 18.908], [1.451, 2.476, 14.424], [0.848, 6.928, 19.141], [10.286, 4.459, 15.126], [1.847, 9.062, 15.075], [9.423, 6.603, 16.99], [6.064, 5.764, 14.535], [4.021, 9.355, 16.076]]}, "notes_on_the_results": {"known_limit": "Where our DFT code holds a lanthanide's 4f shell in the core, it uses pslibrary's PAW files with an added f projector. That projector was set by agreement with VASP, so a repeat in VASP isn't wholly independent. "}, "run_times": ["melt and quench of 2 cells with the learned potential PET-MAD, 64 runs (154 atoms): 1,974 to 5,751 s each on 4 vCPUs (AMD EPYC, Intel Xeon).", "r²SCAN relaxation in our DFT code, 128 runs (154 atoms): 101 to 719 s each on 16 vCPUs (AMD EPYC, Intel Xeon).", "HSE06 single point in our DFT code, 4 runs (154 atoms): 476 to 935 s each on 16 vCPUs (AMD EPYC, Intel Xeon)."]}